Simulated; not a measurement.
{"formula": "LaCuSnSeS2", "space_group": "Cmcm", "property": "spin–orbit splittings at the band edges", "method": {"name": "r²SCAN with spin–orbit coupling", "program": "dft", "known_error": "In our tests on 11 semiconductors with no atom heavier than tellurium, r²SCAN's split-off energies were typically 5% under the measured ones (in Carrier and Wei, arXiv:cond-mat/0403409), while its gaps are usually too narrow, and its spin splittings have had only one test against measurement (Sakano et al., arXiv:1205.3005)."}, "notes": ["The bands, and so the gap, were made self-consistent with spin–orbit coupling, with no atom moved.", "The crystal has an inversion, which with time reversal keeps every level twofold, so no band's spins are split.", "Coordinates of k are in the reciprocal axes of the conventional cell.", "The remaining notes are on the crystal's structure and ground state.", "r²SCAN puts Cu's and Ag's filled d levels too high, so such a compound's gap is typically 0.6 to 1.1 eV too narrow, and can close."], "values": {"r²SCAN_gap_without_the_coupling_eV": 1.52, "r²SCAN_gap_with_the_coupling_eV": 1.49, "valence_top_at": "Γ", "conduction_bottom_at": "near k = (0, 0.75, 0)", "valence_spin_splitting_meV": 0, "valence_spin_splitting_coefficient_α_eV_Å": 0, "conduction_spin_splitting_meV": 0, "conduction_spin_splitting_coefficient_α_eV_Å": 0}, "structure": {"cell": {"a": 4.042, "b": 12.997, "c": 11.193}, "sites": [["La", "4a", 0, 0, 0], ["Cu", "4c", 0, 0.4706, 0.25], ["Sn", "4c", 0, 0.7718, 0.25], ["Se", "4c", 0, 0.087, 0.25], ["S", "8f", 0, 0.3616, 0.0871]], "relaxed_in": "r²SCAN", "starting_structure": "a calculated one from the Open Quantum Materials Database"}, "ground_state": {"method": "r²SCAN", "program": "dft", "energy_above_hull_meV_per_atom": 127, "magnetic_order": "none"}, "notes_on_the_results": {"notes": ["Without the coupling, neither edge is a threefold level that lies clear of the other bands, so no split-off energy is given."]}, "run_times": {"this_property": ["r²SCAN+SOC single point with band energies (12 atoms, 40 k-points, with a search for the band edges over many further k-points): 13 s on 16 vCPUs (AMD EPYC)."]}}